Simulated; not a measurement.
{"formula": "BaCu2CdF8", "space_group": "I422", "property": "orbital make-up of the electronic states", "method": {"name": "r²SCAN+U (U = 3 eV on Cu), with Löwdin's projections of the states", "program": "our DFT code", "known_error": "In our tests on eleven compounds of Cr to Ni, VASP's U, which acts on other orbitals than our DFT code's, gave the d states 1 to 9 points more of the valence edge, in one made the lowest empty state another band's, and moved the d states' centre up by up to 0.4 eV and the anion's p down by up to 0.6 in the five where those were compared, while another choice of orbitals often changes a share by 10 to 60% of itself."}, "notes": ["Our DFT code projects the states on free atoms' orbitals, made orthogonal by Löwdin's method, and our own script averages over energy, so counts and shares are approximate.", "A shell's centre is the mean energy of the middle 80% of its filled states, over all its element's atoms, and its marks are the means around their 10% and 90% points. Its count includes its share of the bonds, so a formally empty shell has one too.", "What a shell has below the lowest energy that is counted, as in the 2s bands of N, O and F, is left out, so its count can be short.", "In our tests against measurement (in arXiv:1505.05245 and arXiv:2007.11150), r²SCAN put the d states of Zn and Cd 1.6 to 3.2 eV too high.", "Energies are from the valence-band top, and states are counted down to −12 eV, or −17 for Ba 5p and Cd 4d. A shell may have gaps between its marks, so its centre is a mean and needn't be a level. Weight in a distant band can pull a mark far out, and the centre too.", "The U lowers the filled states of the shell that it acts on and raises the empty ones, so these figures depend on its size.", "The shares of the highest filled and the lowest empty state are means over any states that are degenerate with them. Those within 0.3 eV can differ, since a flatter band nearby can outweigh that state.", "The rest of the states lies in shells that aren't named, such as most elements' outer s, or in no orbital, as between the atoms. Most metals' empty p shells aren't projected on, so their neighbours' counts and shares take in part of that weight.", "The empty d shell of Ba is projected on for the shares, and not for the counts.", "The d shell of Ba is wide enough to take in part of the neighbours' states, so its weight in the filled states can be too high.", "These states are calculated without spin–orbit coupling, which would split Ba 5p.", "The remaining notes are on the crystal's structure and ground state.", "In our tests on five chlorides and bromides, the gap in r²SCAN with a U was up to 1.5 eV too narrow. We have tested no fluoride, whose gap may be several eV too narrow.", "r²SCAN+U can choose the wrong magnetic order, or give one to a crystal that really has none."], "caution": "The crystal's structure or ground state is in some doubt; see the notes after the results.", "structure": {"cell": {"a": 5.693, "c": 10.449}, "sites": [["Ba", "2a", 0, 0, 0], ["Cu", "4d", 0, 0.5, 0.25], ["Cd", "2b", 0, 0, 0.5], ["F", "16k", 0.1479, 0.3096, 0.3749]], "relaxed_in": "r²SCAN+U (U = 3 eV on Cu)", "starting_structure": "a calculated one, made by putting other elements into a structure from the Materials Project or the Crystallography Open Database and relaxing it with the learned potential PET-OMat"}, "values": {"filled_shells": {"Ba 5p": {"electrons_per_atom": 5.9, "centre_eV": -8.82, "lower_mark_eV": -8.9, "upper_mark_eV": -6.7}, "Cu 3d": {"electrons_per_atom": 9.1, "centre_eV": -2.35, "lower_mark_eV": -4.5, "upper_mark_eV": -0.6}, "Cd 4d": {"electrons_per_atom": 10.0, "centre_eV": -5.08, "lower_mark_eV": -5.6, "upper_mark_eV": -2.8}, "F 2p": {"electrons_per_atom": 5.8, "centre_eV": -2.1, "lower_mark_eV": -4.3, "upper_mark_eV": -0.8}}, "shares_within_0.3_eV_of_the_valence_band_top_percent": {"F 2p": 68, "Cu 3d": 27, "Cd 4d": 2, "Ba 5d": 1, "the rest": 2}, "shares_within_0.3_eV_of_the_conduction_band_bottom_percent": {"Cu 3d": 75, "F 2p": 20, "the rest": 4}, "shares_of_the_highest_filled_state_percent": {"F 2p": 69, "Cu 3d": 27, "Cd 4d": 2, "the rest": 2}, "shares_of_the_lowest_empty_state_percent": {"Cu 3d": 75, "F 2p": 20, "Ba 5d": 1, "the rest": 5}}, "ground_state": {"method": "r²SCAN+U", "program": "our DFT code", "energy_above_hull_meV_per_atom": 35, "magnetic_order": "antiferromagnetic"}, "notes_on_the_results": {"notes": ["The highest energy at which Ba 5p holds most of the states is −8.72 eV, and the next band begins 2.95 eV above that.", "The remaining notes are on the crystal's structure and ground state.", "The electrons with a U may settle in several states, and this is the lowest that a search found in this cell."]}, "run_times": {"this_property": ["Our DFT code, r²SCAN+U single point with density of states, 2 runs (24 atoms, 75 k-points, 600-point k-mesh for the density of states, spin-polarised): 2.2 to 2.9 min each on 16 vCPUs (Intel Xeon).", "Of these, the runs added for the analysis of the shells (methods run: r²SCAN+U) used 35 vCPU-minutes.", "Of these, the runs added for the analysis of the band edges (methods run: r²SCAN+U) used 46 vCPU-minutes.", "A calculation may also rest on runs that weren't added for it."]}}